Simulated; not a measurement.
{"formula": "Ni5AlB2", "space_group": "Immm", "property": "orbital make-up of the electronic states", "method": {"name": "r²SCAN, with Löwdin's projections of the states", "program": "our DFT code", "known_error": "In our tests on 61 crystals, our DFT code and VASP agreed within 0.05 eV on a centre and 1 point on a share nine times in ten, but another choice of orbitals often changes a share by 10 to 60% of itself, and typically moves a centre by 0.1 eV, or by 0.3 for an early metal's d and 0.7 for a metal's p."}, "notes": ["Our DFT code projects the states on free atoms' orbitals, made orthogonal by Löwdin's method, and our own script averages over energy, so counts and shares are approximate.", "A shell's centre is the mean energy of the middle 80% of its filled states, over all its element's atoms, and its marks are the means around their 10% and 90% points. Its count includes its share of the bonds, so a formally empty shell has one too.", "Energies are from the Fermi level, and states are counted down to −12 eV, or −17 for Al 3p and B 2p. A shell may have gaps between its marks, so its centre is a mean and needn't be a level. Weight in a distant band can pull a mark far out, and the centre too.", "Densities of states are of both spins, and are converged to about 5%, except beside narrow peaks and in dips. Those at the Fermi level are averaged over about 0.1 eV, so beside a steep edge they take in its tail.", "The rest of the states lies in shells that aren't named, such as most elements' outer s, or in no orbital, as between the atoms. Most metals' empty p shells aren't projected on, so their neighbours' counts and shares take in part of that weight."], "values": {"filled_shells": {"Ni 3d": {"electrons_per_atom": 8.8, "centre_eV": -2.54, "lower_mark_eV": -4.7, "upper_mark_eV": -1.1}, "Al 3p": {"electrons_per_atom": 2.3, "centre_eV": -4.2, "lower_mark_eV": -8.2, "upper_mark_eV": -1.3}, "B 2p": {"electrons_per_atom": 2.7, "centre_eV": -4.82, "lower_mark_eV": -7.3, "upper_mark_eV": -2.2}}, "states_at_the_fermi_level_per_eV_per_atom": 0.42, "mean_states_per_eV_per_atom_in_ranges_from_the_fermi_level": {"−1.5 to 0 eV": 0.9, "−0.3 to 0 eV": 0.37, "0 to 0.3 eV": 0.46, "0 to 1.5 eV": 0.39}, "shares_at_the_fermi_level_percent": {"Ni 3d": 66, "B 2p": 14, "Al 3p": 11, "the rest": 9}, "states_at_the_fermi_level_per_eV_per_atom_of_its_element": {"Ni 3d": 0.44, "Al 3p": 0.36, "B 2p": 0.23}}, "structure": {"cell": {"a": 3.092, "b": 5.04, "c": 10.228}, "sites": [["Ni", "2a", 0, 0, 0], ["Ni", "8l", 0, 0.2547, 0.3477], ["Al", "2d", 0.5, 0, 0.5], ["B", "4i", 0, 0, 0.1973]], "relaxed_in": "r²SCAN", "starting_structure": "a calculated one from the Alexandria database"}, "ground_state": {"method": "r²SCAN", "program": "our DFT code", "energy_above_hull_meV_per_atom": 86, "magnetic_order": "none"}, "notes_on_the_results": {"notes": ["Within 1.5 eV of the Fermi level the density of states, per eV and atom and averaged over about 0.1 eV, is highest (2.40) at the lower end of that range. Within 1.5 eV of the Fermi level it is lowest (0.32) at +0.65 eV."]}, "run_times": {"this_property": ["Our DFT code, r²SCAN single point with density of states (8 atoms, 12×12×12 k-mesh, 22×22×22 k-mesh for the density of states): 38 s on 16 vCPUs (AMD EPYC)."]}}